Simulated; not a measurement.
{"formula": "Cu2Sc2O5", "space_group": "Pna2_1", "property": "phonon spectrum", "method": {"name": "harmonic phonons by finite displacements in r²SCAN", "program": "The DFT code for the forces and phonopy 4.13 for the interpolation, with our own scripts for the force constants and sums", "known_error": "In our tests of r²SCAN on magnetic insulators, mostly with a U, the highest optical frequency at Γ, without any longitudinal shift, was typically 1% from the measured one and at worst 35% (17 crystals), and the entropy, which lacks the spins' part, up to 22% too low (4)."}, "notes": ["The force constants are from frozen waves at 12 distinct wavevectors, on a superlattice that is at least 12 Å across.", "The LO–TO splitting is from Born charges and ε∞ found by perturbation theory with PBEsol+U, on the crystal as relaxed in PBEsol+U, with a U of 7 eV on Cu, so the longitudinal modes and the highest frequency are less sure than the rest.", "The optical frequencies at Γ are without the shift of the longitudinal modes.", "The sums over the modes are given whether or not the crystal survives to each temperature, and leave out anharmonicity, thermal expansion and the spins' part.", "An instability between the calculated wavevectors could be missed, as could a weak one to a uniform strain.", "The Debye temperature is that of a Debye spectrum with the same mean frequency, and can lie far from the usual one, which rests on the sound waves.", "The dispersion's lines are in the reciprocal axes of the conventional cell, and run from Γ up to the wave that doubles the primitive cell. A point with * is interpolated, which is least sure for the lowest branches, and can make a real mode imaginary. At ζ = 0 the longitudinal modes have their shift for that direction. Only the lowest and the highest modes are listed, and … stands for the rest.", "Wavevectors q are in the reciprocal axes of the conventional cell.", "The remaining notes are on the crystal's structure and ground state.", "r²SCAN can choose the wrong magnetic order, or give one to a crystal that really has none."], "caution": "The crystal's structure or ground state is in some doubt; see the notes after the results.", "values": {"has_imaginary_modes": false, "highest_frequency_cm-1": 668, "optical_frequencies_at_gamma_cm-1": [85, 86, 88, 91, 96, 105, 106, 112, 113, 114, 118, 122, 137, 139, 140, 142, 145, 149, 152, 154, 159, 165, 172, 173, 181, 196, 196, 213, 214, 232, 232, 234, 247, 256, 257, 261, 266, 267, 295, 297, 302, 307, 311, 313, 316, 322, 323, 325, 327, 329, 330, 330, 339, 341, 343, 345, 347, 349, 353, 354, 357, 362, 366, 367, 376, 391, 392, 395, 396, 397, 400, 404, 411, 419, 419, 433, 436, 436, 444, 454, 456, 459, 471, 483, 499, 499, 525, 526, 530, 533, 543, 545, 550, 563, 567, 568, 624, 625, 628, 646, 656, 656, 663, 665, 665], "highest_longitudinal_frequency_at_gamma_cm-1": 668, "frequencies_at_zone_boundary_cm-1": {"q = (1/2, 0, 0)": [46, 46, 64, 64, 87, 87, 100, 100, 103, 103, 109, 109, 117, 117, 119, 119, 129, 129, 152, 152, 154, 154, 161, 161, 164, 164, 185, 185, 203, 203, 211, 211, 216, 216, 232, 232, 250, 250, 272, 272, 278, 278, 307, 307, 312, 312, 317, 317, 322, 322, 326, 326, 329, 329, 334, 334, 339, 339, 345, 345, 354, 354, 357, 357, 366, 366, 370, 370, 394, 394, 398, 398, 406, 406, 407, 407, 422, 422, 422, 422, 441, 441, 469, 469, 479, 479, 505, 505, 509, 509, 532, 532, 550, 550, 560, 560, 572, 572, 584, 584, 646, 646, 653, 653, 663, 663, 668, 668], "q = (0, 0, 1/2)": [49, 49, 55, 55, 88, 88, 100, 100, 105, 105, 109, 109, 120, 120, 131, 131, 137, 137, 140, 140, 141, 141, 157, 157, 174, 174, 178, 178, 190, 190, 191, 191, 242, 242, 245, 245, 258, 258, 272, 272, 291, 291, 305, 305, 310, 310, 312, 312, 323, 323, 325, 325, 327, 327, 332, 332, 343, 343, 346, 346, 348, 348, 354, 354, 364, 364, 372, 372, 387, 387, 388, 388, 402, 402, 418, 418, 424, 424, 445, 445, 457, 457, 459, 459, 465, 465, 495, 495, 526, 526, 533, 533, 546, 546, 547, 547, 566, 566, 624, 624, 632, 632, 659, 659, 662, 662, 662, 662], "q = (1/2, 0, 1/2)": [64, 64, 64, 64, 83, 83, 83, 83, 108, 108, 108, 108, 125, 125, 125, 125, 142, 142, 142, 142, 162, 162, 162, 162, 172, 172, 172, 172, 189, 189, 189, 189, 227, 227, 227, 227, 267, 267, 267, 267, 296, 296, 296, 296, 316, 316, 316, 316, 322, 322, 322, 322, 332, 332, 332, 332, 345, 345, 345, 345, 354, 354, 354, 354, 362, 362, 362, 362, 392, 392, 392, 392, 409, 409, 409, 409, 426, 426, 426, 426, 455, 455, 455, 455, 489, 489, 489, 489, 527, 527, 527, 527, 552, 552, 552, 552, 580, 580, 580, 580, 648, 648, 648, 648, 666, 666, 666, 666], "q = (0, 1/2, 1/2)": [96, 96, 110, 110, 112, 112, 113, 113, 137, 137, 147, 147, 148, 148, 154, 154, 174, 174, 182, 182, 182, 182, 192, 192, 195, 195, 207, 207, 225, 225, 229, 229, 234, 234, 247, 247, 256, 256, 270, 270, 311, 311, 336, 336, 338, 338, 349, 349, 351, 351, 361, 361, 364, 364, 367, 367, 371, 371, 376, 376, 390, 390, 404, 404, 407, 407, 412, 412, 415, 415, 426, 426, 430, 430, 439, 439, 449, 449, 461, 461, 466, 466, 479, 479, 486, 486, 497, 497, 502, 502, 517, 517, 523, 523, 526, 526, 546, 546, 555, 555, 582, 582, 592, 592, 592, 592, 609, 609], "q = (0, 1/2, 0)": [98, 98, 109, 109, 113, 113, 115, 115, 137, 137, 144, 144, 152, 152, 154, 154, 171, 171, 175, 175, 187, 187, 196, 196, 200, 200, 203, 203, 217, 217, 229, 229, 234, 234, 242, 242, 265, 265, 271, 271, 313, 313, 331, 331, 345, 345, 352, 352, 353, 353, 362, 362, 366, 366, 369, 369, 371, 371, 377, 377, 382, 382, 385, 385, 401, 401, 412, 412, 418, 418, 431, 431, 442, 442, 444, 444, 448, 448, 463, 463, 467, 467, 477, 477, 488, 488, 496, 496, 501, 501, 506, 506, 525, 525, 529, 529, 547, 547, 554, 554, 580, 580, 591, 591, 596, 596, 608, 608], "q = (1/2, 1/2, 1/2)": [101, 101, 104, 104, 112, 112, 112, 112, 139, 139, 144, 144, 152, 152, 157, 157, 171, 171, 178, 178, 186, 186, 188, 188, 202, 202, 204, 204, 227, 227, 230, 230, 235, 235, 243, 243, 258, 258, 267, 267, 324, 324, 325, 325, 337, 337, 347, 347, 355, 355, 355, 355, 365, 365, 367, 367, 372, 372, 374, 374, 394, 394, 403, 403, 410, 410, 412, 412, 420, 420, 424, 424, 433, 433, 437, 437, 452, 452, 452, 452, 475, 475, 477, 477, 490, 490, 490, 490, 506, 506, 507, 507, 526, 526, 528, 528, 550, 550, 552, 552, 582, 582, 585, 585, 600, 600, 607, 607], "q = (1/2, 1/2, 0)": [103, 103, 104, 104, 112, 112, 113, 113, 140, 140, 148, 148, 150, 150, 154, 154, 171, 171, 177, 177, 187, 187, 191, 191, 203, 203, 203, 203, 221, 221, 224, 224, 239, 239, 239, 239, 262, 262, 270, 270, 321, 321, 331, 331, 338, 338, 346, 346, 351, 351, 355, 355, 369, 369, 372, 372, 372, 372, 379, 379, 383, 383, 390, 390, 404, 404, 410, 410, 426, 426, 427, 427, 444, 444, 444, 444, 448, 448, 450, 450, 473, 473, 484, 484, 488, 488, 495, 495, 497, 497, 502, 502, 522, 522, 538, 538, 547, 547, 552, 552, 578, 578, 589, 589, 599, 599, 608, 608]}, "dispersion_cm-1": {"(ζ, 0, 0)": {"ζ = 0": [0, 0, 0, 85, 86, 88, 91, 96, 105, 108, 112, 113, 114, 118, 122, 137, 139, "…", 656, 657, 663, 664, 664, 667], "ζ = 1/4*": [23, 33, 56, 74, 86, 90, 92, 95, 100, 105, 106, 113, 114, 121, 121, "…", 655, 662, 665, 666, 667], "ζ = 1/2": [46, 46, 64, 64, 87, 87, 101, 101, 103, 103, 109, 109, 117, 117, 119, 119, 129, 129, 152, 152, 154, 154, 161, 161, 164, 164, 185, 185, 203, 203, "…", 584, 584, 646, 646, 653, 653, 663, 663, 668, 668]}, "(0, ζ, 0)": {"ζ = 0": [0, 0, 0, 85, 86, 88, 91, 96, 105, 106, 112, 113, 114, 118, 122, 137, 139, "…", 657, 658, 663, 664, 668], "ζ = 1/4": [80, 84, 101, 101, 104, 108, 109, 110, 111, 114, 114, 124, 125, 141, 145, "…", 622, 629, 631, 634, 635], "ζ = 1/2": [98, 98, 109, 109, 113, 113, 115, 115, 137, 137, 144, 144, 152, 152, 154, 154, 171, 171, 175, 175, 187, 187, 195, 195, 200, 200, 203, 203, 217, 217, "…", 554, 554, 580, 580, 591, 591, 596, 596, 608, 608]}, "(0, 0, ζ)": {"ζ = 0": [0, 0, 0, 85, 87, 88, 92, 96, 105, 106, 112, 113, 114, 118, 122, 137, 139, "…", 656, 657, 658, 663, 664, 664], "ζ = 1/4*": [25, 28, 52, 71, 79, 88, 89, 102, 105, 106, 108, 116, 116, 124, 131, "…", 657, 658, 659, 663, 663, 663], "ζ = 1/2": [49, 49, 55, 55, 88, 88, 100, 100, 105, 105, 109, 109, 120, 120, 131, 131, 137, 137, 140, 140, 141, 141, 157, 157, 174, 174, 178, 178, 190, 190, "…", 624, 624, 632, 632, 659, 659, 662, 662, 662, 662]}}, "density_of_states": {"bin_width_cm-1": 40, "percent_of_modes": [0, 1, 9, 7, 8, 6, 6, 5, 12, 9, 8, 7, 5, 7, 3, 4, 2]}, "mean_frequency_cm-1": 343, "mean_frequency_by_element_cm-1": {"Cu": 205, "Sc": 265, "O": 429}, "debye_temperature_of_the_mean_frequency_K": 657, "widest_gap_cm-1": 0, "zero_point_energy_meV_per_atom": 63.7, "vibrational_free_energy_meV_per_atom": {"50 K": 64, "100 K": 62, "200 K": 54, "298 K": 39, "600 K": -46, "1000 K": -214}, "vibrational_entropy_J_per_K_mol_atoms": {"50 K": 0.9, "100 K": 4.0, "200 K": 11.7, "298 K": 18.8, "600 K": 34.0, "1000 K": 46.2}, "isochoric_heat_capacity_J_per_K_mol_atoms": {"50 K": 2.3, "100 K": 7.2, "200 K": 15.4, "298 K": 19.5, "600 K": 23.4, "1000 K": 24.3}, "isochoric_specific_heat_at_298_K_J_per_g_K": 0.592, "mean_on_site_force_constant_N_per_m": {"Cu": 213, "Sc": 218, "O": 189}, "rms_displacement_along_one_axis_at_298_K_Å": {"Cu": 0.078, "Sc": 0.069, "O": 0.075}, "rms_displacement_along_one_axis_at_0_K_Å": {"Cu": 0.041, "Sc": 0.042, "O": 0.054}, "rms_displacement_by_axis_at_298_K_Å": {"Cu": {"a": 0.068, "b": 0.096, "c": 0.067}, "Sc": {"a": 0.07, "b": 0.065, "c": 0.071}, "O": {"a": 0.072, "b": 0.08, "c": 0.072}}}, "structure": {"cell": {"a": 10.438, "b": 3.217, "c": 12.016}, "sites": [["Cu", "4a", 0.0095, 0.1559, 0], ["Cu", "4a", 0.2398, 0.3513, 0.1098], ["Sc", "4a", 0.0397, 0.2828, 0.7202], ["Sc", "4a", 0.2105, 0.2831, 0.3901], ["O", "4a", 0.0682, 0.2161, 0.1546], ["O", "4a", 0.0799, 0.7736, 0.3574], ["O", "4a", 0.1247, 0.2101, 0.5549], ["O", "4a", 0.1703, 0.7855, 0.7523], ["O", "4a", 0.1812, 0.2895, 0.9549]], "relaxed_in": "r²SCAN", "starting_structure": "a measured one from the Crystallography Open Database"}, "ground_state": {"method": "r²SCAN", "program": "dft", "energy_above_hull_meV_per_atom": 40, "magnetic_order": "antiferromagnetic"}, "notes_on_the_results": {"notes": ["The zone's boundary is listed only where a wave doubles the cell. The softest mode there has 43% of its kinetic energy on Cu, 30% on Sc and 27% on O, and moves the atoms mostly along b.", "The spectrum has no gap wider than 6 cm⁻¹.", "The forces are those of its calculated antiferromagnetic order at 0 K.", "The remaining notes are on the crystal's structure and ground state.", "Without a U, the gap in r²SCAN of a compound with moments on an open d shell can be several times too narrow."]}, "run_times": {"this_property": ["r²SCAN single point, 355 runs (spin-polarised): from 59 s (36 atoms, 64 k-points) to 8.8 min (144 atoms, 16 k-points) on 16 vCPUs, summing to 18 h.", "PBEsol+U single point, 2 runs (36 atoms, 24 k-points, spin-polarised): 38 to 43 s each on 4 vCPUs (AMD EPYC).", "PBEsol+U single point (36 atoms, 108 k-points, spin-polarised): 39 s on 16 vCPUs (AMD EPYC).", "PBEsol+U search for the lowest filling of the orbitals (36 atoms, 6 k-points, spin-polarised, light settings): 40 s on 4 vCPUs (AMD EPYC).", "PBEsol+U relaxation (36 atoms, 24 k-points, spin-polarised, 5 steps): 31 s on 16 vCPUs (AMD EPYC).", "PBEsol+U single point with band energies, 3 runs (36 atoms, 108 k-points, spin-polarised): from 44 s (bands at 10 k-points) to 89 s (bands at 73 k-points) on 16 vCPUs (AMD EPYC), summing to 3.5 min.", "PBEsol+U DFPT permittivity and Born charges with their ground state (36 atoms, 40 k-points, further k-points of its own for the field's response, spin-polarised): 2.8 min on 16 vCPUs (AMD EPYC).", "phonopy, phonon spectrum and thermal properties from given force constants (36 atoms): 9 s on 4 vCPUs (AMD EPYC).", "phonopy, phonon density of states from given force constants (36 atoms): 4 s on 4 vCPUs (AMD EPYC).", "phonopy, phonon dispersion from given force constants (36 atoms): 2 s on 4 vCPUs (AMD EPYC).", "Together these used 295 vCPU-hours."]}}